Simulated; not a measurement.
{"formula": "BaSr2Bi2", "space_group": "P-3m1", "property": "band gap", "method": {"name": "HSE06, without phonons or spin–orbit coupling, but for the values that name the coupling", "program": "dft", "known_error": "In our tests on 56 compounds of Tl, Pb or Bi, HSE06 without spin–orbit coupling missed the measured gap by 0.5 eV on average, and was usually too wide."}, "notes": ["The change that spin–orbit coupling makes to the gap is from HSE06 made self-consistent with it.", "In our tests on 16 gaps under 4 eV, HSE06 with the coupling was 0.2 eV narrower than measured on average, and it can be 1 eV narrower in an ionic crystal."], "values": {"band_gap_eV": 1.34, "gap_type": "direct", "valence_top_at": "Γ", "conduction_bottom_at": "Γ", "least_direct_gap_eV": 1.34, "band_gap_with_spin_orbit_eV": 1.01, "least_direct_gap_with_spin_orbit_eV": 1.01}, "structure": {"cell": {"a": 5.523, "c": 8.289}, "sites": [["Ba", "1a", 0, 0, 0], ["Sr", "2d", "1/3", "2/3", 0.3486], ["Bi", "2d", "1/3", "2/3", 0.768]], "relaxed_in": "r²SCAN+rVV10", "starting_structure": "a calculated one from the Alexandria database"}, "ground_state": {"method": "r²SCAN+rVV10", "program": "dft", "energy_above_hull_meV_per_atom": 6, "band_gap_eV": 1.33, "band_gap_with_spin_orbit_eV": 1.03, "magnetic_order": "none"}, "run_times": {"this_property": ["HSE06 single point with band energies, 2 runs (5 atoms): 9 s (18 k-points, bands at 1 k-point) and 21 s (100 k-points, bands at 5 k-points) on 16 vCPUs (AMD EPYC).", "HSE06+SOC single point with band energies (5 atoms, 18 k-points, bands at 1 k-point): 43 s on 16 vCPUs (AMD EPYC).", "Together these used 19 vCPU-minutes."]}}